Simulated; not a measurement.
{"material": "amorphous SiO₂/largely crystalline HfO₂ with an oxide layer of Ac, at 3.6×10¹⁴ cations/cm²", "family": "thinner and thicker dipole layers between amorphous silica and largely crystalline hafnia", "design": {"dopant": "Ac", "codopant": null, "share": 50, "cations": 4}, "added_cations_1e14_per_cm2": {"Ac": 3.63}, "method": "Learned potentials made this structure. NEP89 quenched the two films, and PET-MAD relaxed them, and then, with every mass set to 25 u, melted the middle of the stack at 5000 K, held it at 3200 K for 4.5 ps, cooled it to 1400 K in 9 ps and then to 100 K, and relaxed it. r²SCAN at 500 eV (PAW, Γ point, dipole correction) then relaxed it for up to 12 steps, towards 0.12 eV/Å. Atoms tagged 0 stayed where the potentials put them, and those tagged 2 moved as one body. The undoped stacks' and crystalline oxides' values were calculated beforehand in the DFT code, with the same PAW files. A threshold shift is the vacuum step of a blank, which is the same stack with a layer of HfO₂, less this stack's. The blank's layer has as many cations as this one. What HSE06 adds to the blank is taken from a blank with eight. No cell was tested for whether bonds still join the silica to the hafnia.", "check_against_measurements": "At this dose the method failed its check. With La, Al and Y, mean shifts from the blank were 0.165 V off, where predicting no shift gives 0.166, though the three came out in the measured order. From the stack with no layer, which wasn't the check's zero, they were 0.05 V off. The measured values were interpolated or scaled from other doses, and the other elements and quantities are unchecked at this one. No measured shift was compared for Ac.", "limits": "There is no silicon channel, gate metal or fixed charge, and the layer was put at the interface by hand. The potentials have no explicit long-range electrostatics. PET-MAD's energies favour large dipoles more than r²SCAN's do, so it probably exaggerates differences between layers. The slab's free faces can set its gap. The melt's height is fixed by an assumed volume for each oxide, which the added thickness mostly repeats.", "note": "This is one small glass. Its step scatters from glass to glass by 0.6 to 1.2 V, depending on the layer, so only the mean of many is a prediction. A state's shares are as the DFT code divides it among the atoms, and another division would give other shares.", "zero_of_the_shifts": "The blank only adds HfO₂ to HfO₂, which should shift nothing, yet its vacuum step lies 0.21 ± 0.05 V from that of the stack with no layer, for an unknown cause. So the zero of these shifts is unsure by about that much, and those from the blank were mostly more negative than the measured ones.", "threshold_shift_of_all_cells_V": {"mean": -0.321, "standard_error": 0.074, "cells": 128, "mean_from_the_stack_with_no_layer": -0.108}, "r2SCAN": {"vacuum_step_hafnia_less_silica_eV": -2.043, "slab_gap_eV": 3.494, "highest_filled_state_shares": {"Si": 0.03, "O": 0.94, "Hf": 0.0, "Ac": 0.03}, "lowest_empty_state_shares": {"Si": 0.0, "O": 0.42, "Hf": 0.58, "Ac": 0.0}, "threshold_shift_V": 0.498, "largest_force_left_eV_per_angstrom": 0.062, "dopants": {"Ac": {"effective_coordination_number": 5.21, "oxygen_bond_angstrom": 2.489, "share_of_its_oxygens_on_Si": 0.47, "share_of_its_oxygens_on_Hf": 0.58}}, "Si_O_Si_bridges": 44, "oxygens_on_one_Si": 8, "O_O_bonds": 0}, "structure_from_the_learned_potentials": {"cell_angstrom": [10.5, 10.5, 28.0], "elements": "Si O Si Si Si O O O O Si O O Si O O O O O Si O O Si O O Si Si O Si O Si O O O O Si O O Si O Si O O O Si Si O Si Si Si O Si O O O Si O O O O O O O O Si O O O O O Si O O O Hf Hf Hf Hf Hf Hf O Hf O Hf O O O O O Hf Hf O O O O Hf O O O Hf O O O O O Hf O O O O Hf Hf Hf Hf O O O O O O O O Hf O Hf O O O Hf O O O O Hf O O O O Hf O Hf O O Hf O O Ac O O Ac Ac O Ac O O", "tags": "1111011000111011111000110010011000100100011110010011110001100100001101111212212111112121222112222111121212112122121122111121122111221122222212221111111111", "positions_angstrom": [[6.598, 8.289, 11.607], [6.862, 9.866, 12.026], [6.983, 6.06, 13.476], [0.268, 7.095, 10.773], [8.864, 7.868, 6.239], [8.092, 5.039, 14.009], [0.136, 5.692, 9.947], [5.533, 2.681, 6.576], [7.373, 4.471, 5.936], [2.384, 2.802, 8.792], [1.356, 8.322, 14.367], [8.961, 3.734, 10.189], [4.907, 5.742, 11.606], [10.433, 10.126, 8.467], [3.286, 9.375, 9.249], [8.643, 1.308, 9.554], [9.613, 8.043, 10.089], [3.327, 1.671, 9.457], [8.232, 7.583, 9.321], [9.747, 3.645, 5.287], [7.304, 3.575, 8.38], [9.928, 2.061, 5.667], [6.095, 5.119, 12.461], [10.492, 7.066, 12.38], [4.35, 5.27, 8.696], [6.373, 3.944, 7.086], [1.836, 7.584, 10.62], [0.784, 9.171, 7.455], [3.167, 4.187, 8.577], [2.233, 4.584, 13.224], [1.237, 3.977, 12.15], [6.188, 0.344, 5.557], [8.029, 0.079, 7.403], [1.421, 7.861, 8.14], [1.048, 2.473, 11.446], [2.064, 2.247, 7.328], [4.922, 0.519, 7.91], [6.113, 0.822, 11.586], [10.311, 8.581, 6.318], [8.949, 4.845, 6.069], [3.718, 6.763, 8.775], [1.496, 5.805, 14.063], [7.521, 7.345, 12.553], [9.325, 5.006, 9.253], [4.104, 0.287, 9.282], [1.906, 10.106, 6.771], [2.13, 1.106, 6.195], [7.822, 2.699, 9.714], [5.07, 1.144, 6.41], [5.334, 5.141, 7.427], [2.641, 7.891, 9.217], [5.095, 7.43, 11.705], [4.995, 0.159, 10.62], [8.076, 6.001, 9.545], [7.746, 10.481, 5.797], [3.649, 1.097, 5.611], [9.071, 6.394, 5.564], [5.04, 5.095, 10.15], [2.284, 1.576, 11.936], [9.815, 1.931, 7.296], [0.899, 1.515, 5.196], [5.732, 1.468, 12.979], [9.45, 4.824, 7.626], [9.256, 0.728, 8.235], [8.181, 7.773, 7.724], [7.981, 8.925, 5.357], [3.488, 5.395, 12.399], [6.738, 2.124, 10.769], [8.751, 1.072, 5.08], [0.389, 7.052, 13.96], [6.961, 8.274, 10.027], [1.128, 2.841, 9.819], [1.724, 1.084, 19.347], [7.076, 9.227, 22.491], [0.972, 9.84, 15.755], [8.826, 6.643, 21.392], [5.324, 1.391, 21.39], [5.065, 9.742, 16.201], [5.324, 6.641, 21.393], [4.956, 9.389, 18.404], [7.008, 5.554, 18.641], [9.543, 3.063, 15.392], [8.774, 4.895, 15.858], [2.765, 3.594, 14.367], [1.823, 0.022, 22.861], [8.874, 6.086, 19.31], [0.079, 5.234, 20.913], [1.831, 6.683, 19.299], [0.075, 9.23, 22.492], [1.824, 6.641, 21.397], [0.071, 10.484, 20.908], [3.672, 2.503, 17.829], [9.697, 6.878, 15.055], [3.573, 10.479, 20.906], [0.075, 3.978, 22.494], [7.076, 2.504, 21.102], [1.822, 2.828, 22.917], [7.853, 6.523, 16.976], [8.832, 8.296, 16.602], [5.599, 4.025, 18.974], [2.333, 9.158, 18.769], [8.826, 8.079, 22.919], [3.934, 7.976, 16.522], [5.324, 0.02, 22.862], [7.003, 10.042, 18.773], [0.076, 7.76, 21.102], [1.481, 3.895, 18.886], [3.517, 5.599, 17.66], [8.823, 0.02, 22.866], [3.476, 0.465, 18.608], [8.826, 1.392, 21.391], [3.575, 9.228, 22.49], [0.421, 9.842, 18.831], [1.824, 8.081, 22.92], [5.349, 1.19, 19.298], [3.071, 0.093, 16.548], [7.077, 10.478, 20.906], [3.574, 7.754, 21.104], [5.436, 6.759, 19.226], [7.729, 1.306, 18.408], [8.833, 9.179, 18.697], [6.173, 2.422, 17.796], [0.074, 2.512, 21.099], [3.529, 4.181, 18.938], [4.542, 9.514, 14.322], [7.076, 7.754, 21.103], [8.822, 5.27, 22.863], [3.647, 7.533, 18.415], [0.274, 8.426, 17.247], [6.021, 6.663, 14.602], [5.325, 2.828, 22.916], [3.571, 5.227, 20.91], [0.328, 5.504, 18.818], [7.432, 4.02, 17.223], [7.072, 5.228, 20.908], [3.574, 2.505, 21.103], [5.323, 5.269, 22.866], [3.573, 3.976, 22.493], [8.826, 2.829, 22.919], [1.822, 1.393, 21.388], [1.032, 1.004, 14.695], [5.325, 8.079, 22.917], [7.075, 3.976, 22.491], [1.824, 5.271, 22.873], [10.168, 1.854, 11.995], [9.107, 1.305, 13.906], [10.491, 4.995, 16.947], [7.013, 9.284, 16.786], [3.538, 1.294, 13.799], [1.23, 2.809, 16.547], [0.318, 0.562, 17.306], [3.801, 7.276, 14.301], [9.482, 9.68, 15.226], [5.639, 1.194, 16.323]]}, "structure_after_r2SCAN": {"cell_angstrom": [10.5, 10.5, 28.0], "elements": "Si O Si Si Si O O O O Si O O Si O O O O O Si O O Si O O Si Si O Si O Si O O O O Si O O Si O Si O O O Si Si O Si Si Si O Si O O O Si O O O O O O O O Si O O O O O Si O O O Hf Hf Hf Hf Hf Hf O Hf O Hf O O O O O Hf Hf O O O O Hf O O O Hf O O O O O Hf O O O O Hf Hf Hf Hf O O O O O O O O Hf O Hf O O O Hf O O O O Hf O O O O Hf O Hf O O Hf O O Ac O O Ac Ac O Ac O O", "tags": "1111011000111011111000110010011000100100011110010011110001100100001101111212212111112121222112222111121212112122121122111121122111221122222212221111111111", "positions_angstrom": [[6.665, 8.391, 11.533], [6.942, 9.949, 11.934], [7.099, 6.21, 13.401], [0.273, 7.187, 10.763], [8.864, 7.868, 6.239], [8.278, 5.276, 13.944], [0.116, 5.767, 9.964], [5.533, 2.681, 6.576], [7.373, 4.471, 5.936], [2.384, 2.802, 8.792], [1.489, 8.718, 14.274], [8.97, 3.769, 10.181], [4.997, 5.857, 11.585], [10.433, 10.126, 8.467], [3.34, 9.359, 9.254], [8.687, 1.334, 9.564], [9.614, 8.105, 10.051], [3.237, 1.602, 9.446], [8.241, 7.612, 9.311], [9.747, 3.645, 5.287], [7.304, 3.575, 8.38], [9.928, 2.061, 5.667], [6.213, 5.232, 12.412], [10.523, 7.332, 12.365], [4.35, 5.27, 8.696], [6.373, 3.944, 7.086], [1.85, 7.626, 10.602], [0.784, 9.171, 7.455], [3.167, 4.187, 8.577], [2.292, 4.921, 13.222], [1.229, 4.35, 12.179], [6.188, 0.344, 5.557], [8.029, 0.079, 7.403], [1.421, 7.861, 8.14], [1.191, 2.811, 11.498], [2.064, 2.247, 7.328], [4.922, 0.519, 7.91], [6.186, 0.892, 11.557], [10.311, 8.581, 6.318], [8.949, 4.845, 6.069], [3.718, 6.763, 8.775], [1.64, 6.213, 14.018], [7.626, 7.462, 12.444], [9.33, 5.048, 9.259], [4.12, 0.288, 9.303], [1.906, 10.106, 6.771], [2.13, 1.106, 6.195], [7.851, 2.724, 9.686], [5.07, 1.144, 6.41], [5.334, 5.141, 7.427], [2.656, 7.897, 9.204], [5.18, 7.546, 11.663], [4.975, 0.243, 10.676], [8.071, 6.034, 9.555], [7.746, 10.481, 5.797], [3.649, 1.097, 5.611], [9.071, 6.394, 5.564], [5.056, 5.144, 10.15], [2.579, 2.166, 11.981], [9.815, 1.931, 7.296], [0.899, 1.515, 5.196], [6.04, 1.609, 12.966], [9.45, 4.824, 7.626], [9.256, 0.728, 8.235], [8.181, 7.773, 7.724], [7.981, 8.925, 5.357], [3.593, 5.61, 12.406], [6.69, 2.162, 10.63], [8.751, 1.072, 5.08], [0.526, 7.438, 13.905], [6.968, 8.353, 9.945], [1.174, 3.017, 9.843], [2.023, 1.651, 19.246], [7.393, 9.796, 22.4], [1.214, 10.256, 15.673], [9.143, 7.212, 21.301], [5.641, 1.96, 21.298], [5.304, 10.191, 16.116], [5.641, 7.209, 21.302], [5.226, 9.915, 18.338], [7.28, 6.06, 18.573], [9.739, 3.5, 15.443], [8.989, 5.344, 15.797], [2.82, 4.006, 14.43], [2.14, 0.591, 22.769], [9.174, 6.66, 19.224], [0.396, 5.803, 20.822], [2.152, 7.242, 19.233], [0.392, 9.798, 22.401], [2.141, 7.21, 21.305], [0.389, 11.052, 20.817], [4.001, 3.056, 17.758], [9.844, 7.292, 15.011], [3.89, 11.047, 20.814], [0.392, 4.546, 22.403], [7.393, 3.073, 21.011], [2.14, 3.396, 22.826], [8.046, 7.008, 16.914], [9.075, 8.751, 16.6], [5.875, 4.545, 18.961], [2.627, 9.693, 18.713], [9.143, 8.647, 22.828], [4.152, 8.488, 16.462], [5.641, 0.588, 22.771], [7.267, 10.604, 18.658], [0.393, 8.329, 21.01], [1.777, 4.492, 18.835], [3.844, 6.138, 17.603], [9.14, 0.589, 22.775], [3.757, 0.998, 18.508], [9.143, 1.961, 21.3], [3.892, 9.796, 22.399], [0.697, 10.292, 18.777], [2.142, 8.65, 22.829], [5.648, 1.714, 19.218], [3.332, 0.601, 16.489], [7.394, 11.046, 20.815], [3.891, 8.322, 21.013], [5.757, 7.312, 19.161], [7.968, 1.857, 18.228], [9.09, 9.725, 18.648], [6.364, 2.962, 17.676], [0.391, 3.08, 21.008], [3.814, 4.723, 18.874], [4.742, 9.898, 14.276], [7.393, 8.323, 21.012], [9.139, 5.838, 22.772], [3.95, 8.073, 18.356], [0.532, 8.801, 17.256], [6.134, 6.807, 14.524], [5.642, 3.396, 22.825], [3.888, 5.795, 20.819], [0.624, 6.103, 18.698], [7.634, 4.527, 17.152], [7.389, 5.797, 20.817], [3.891, 3.073, 21.011], [5.64, 5.838, 22.775], [3.89, 4.545, 22.402], [9.143, 3.397, 22.828], [2.139, 1.962, 21.297], [1.263, 1.398, 14.664], [5.642, 8.648, 22.825], [7.392, 4.544, 22.4], [2.142, 5.839, 22.782], [10.374, 2.077, 12.034], [9.208, 1.735, 13.941], [10.707, 5.489, 16.898], [7.269, 9.771, 16.72], [3.82, 1.785, 13.856], [1.411, 3.229, 16.562], [0.561, 0.955, 17.25], [3.957, 7.631, 14.254], [9.719, 10.099, 15.23], [5.857, 1.672, 16.23]]}, "run_times": ["melt and quench of 2 cells with the learned potential PET-MAD, 64 runs (154 atoms): 1,925 to 4,629 s each on 4 vCPUs (AMD EPYC, Intel Xeon).", "r²SCAN relaxation, 128 runs (154 atoms): 229 to 1,231 s each on 16 vCPUs (AMD EPYC, Intel Xeon).", "HSE06 single point, 4 runs (154 atoms): 626 to 1,275 s each on 16 vCPUs (AMD EPYC)."]}